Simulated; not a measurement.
{"formula": "Pt", "space_group": "Fm-3m", "property": "the elastic constants, and the bulk, shear and Young's moduli", "method": {"name": "small strains, starting from the crystal as relaxed in BLYP", "program": "our DFT code", "run_in": "BLYP", "as_run": ["Our DFT code strained the relaxed crystal, in BLYP."], "in_general": "The cell is strained slightly along each independent direction, its atoms are relaxed, and the elastic constants are read from the stresses, in the ground state's own method and magnetic order. The moduli are Hill's means for a dense polycrystal at 0 K. They say how a perfect crystal gives at first, and nothing of when it yields or breaks. Our DFT code, VASP or ABINIT gives the forces and stresses, and our own scripts fit the constants to them. Outside our DFT code they also relax the atoms, and they correct VASP's stress for its cutoff."}, "notes": ["Our DFT code strained the relaxed crystal, in BLYP."], "values": {"bulk_modulus_in_GPa": 199, "shear_modulus_in_GPa": 30, "Young's_modulus_in_GPa": 86}, "structure": {"cell": {"a": 4.052}, "sites": [["Pt", "4a", 0, 0, 0]], "relaxed_in": "BLYP", "starting_structure": "a measured one from the Crystallography Open Database"}, "notes_on_the_results": {"notes": ["Elastic constants in GPa (atoms relaxed under strains of about 2%): C₁₁ = 237, C₁₂ = 180, C₄₄ = 31.4.", "A polycrystal, by Hill's mean: bulk modulus 199 GPa, shear modulus 30.2 GPa, Young's modulus 86.3 GPa, Poisson's ratio 0.43."]}, "run_times": {"this_calculation": ["Our DFT code, BLYP relaxation in a fixed cell for the elastic constants, 2 runs (1 atom, 28×28×28 k-mesh, 1 step): 6 to 10 s each on 4 vCPUs."]}}